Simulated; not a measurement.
{"formula": "C34H44", "space_group": "P-1", "property": "electric field gradients and quadrupole couplings", "method": {"name": "r²SCAN+rVV10", "program": "dft", "known_error": "In our tests on 74 crystals, 83 quadrupole couplings of various elements lay typically 10% from the measured ones, and within 25% four times in five, though small ones can be far off."}, "notes": ["The gradients are for atoms at rest. Vzz is the tensor's principal value of largest size. A coupling is the size of eQVzz/h, for the isotope's tabulated quadrupole moment Q (Stone, IAEA, INDC(NDS)-0833, 2021). A site's number counts its element's sites in the structure's order.", "Our tests had no ²H. Where water or a CH₃, NH₃ or NH₄ group turns, a measured coupling is an average, and can be far smaller."], "caution": "Some of these results are doubtful; see the notes after them.", "structure": {"cell": {"a": 5.26, "b": 8.427, "c": 14.897, "alpha": 101.89, "beta": 98.93, "gamma": 97.43}, "sites": [["C", "2i", 0.013, 0.4945, 0.3681], ["C", "2i", 0.0164, 0.0244, 0.6744], ["C", "2i", 0.0805, 0.0118, 0.1777], ["C", "2i", 0.0817, 0.0643, 0.7749], ["C", "2i", 0.1151, 0.058, 0.5236], ["C", "2i", 0.1838, 0.5654, 0.3075], ["C", "2i", 0.1729, 0.0958, 0.6215], ["C", "2i", 0.2152, 0.0932, 0.3731], ["C", "2i", 0.2212, 0.6288, 0.6901], ["C", "2i", 0.2274, 0.6566, 0.9345], ["C", "2i", 0.2738, 0.1299, 0.4702], ["C", "2i", 0.3072, 0.128, 0.2244], ["C", "2i", 0.3231, 0.1871, 0.8223], ["C", "2i", 0.3325, 0.6733, 0.0376], ["C", "2i", 0.3777, 0.1706, 0.3196], ["C", "2i", 0.3865, 0.7043, 0.6297], ["C", "2i", 0.4128, 0.2052, 0.9265], ["H", "2i", 0.037, 0.9844, 0.102], ["H", "2i", 0.0474, 0.5673, 0.9094], ["H", "2i", 0.0534, 0.4059, 0.5862], ["H", "2i", 0.0822, 0.6408, 0.2672], ["H", "2i", 0.1274, 0.4335, 0.4145], ["H", "2i", 0.1524, 0.7255, 0.7367], ["H", "2i", 0.1877, 0.7126, 0.0792], ["H", "2i", 0.1865, 0.7741, 0.9204], ["H", "2i", 0.24, 0.4668, 0.2584], ["H", "2i", 0.264, 0.2464, 0.9658], ["H", "2i", 0.2615, 0.7609, 0.5837], ["H", "2i", 0.3621, 0.6428, 0.3497], ["H", "2i", 0.2962, 0.3084, 0.8096], ["H", "2i", 0.3472, 0.1831, 0.656], ["H", "2i", 0.3393, 0.5669, 0.7348], ["H", "2i", 0.3637, 0.553, 0.0501], ["H", "2i", 0.3693, 0.6162, 0.8921], ["H", "2i", 0.4263, 0.1836, 0.1821], ["H", "2i", 0.4478, 0.2163, 0.5068], ["H", "2i", 0.4418, 0.085, 0.9403], ["H", "2i", 0.4501, 0.6051, 0.5825], ["H", "2i", 0.4849, 0.1543, 0.7879]], "relaxed_in": "r²SCAN+rVV10", "starting_structure": "a measured one from the Crystallography Open Database"}, "values": {"sites": {"C1": {"Vzz_1e21_V_per_m2": -0.49, "asymmetry": 0.54}, "C2": {"Vzz_1e21_V_per_m2": 2.6, "asymmetry": 0.25}, "C3": {"Vzz_1e21_V_per_m2": 2.51, "asymmetry": 0.32}, "C4": {"Vzz_1e21_V_per_m2": 2.67, "asymmetry": 0.43}, "C5": {"Vzz_1e21_V_per_m2": 2.93, "asymmetry": 0.12}, "C6": {"Vzz_1e21_V_per_m2": 0.36, "asymmetry": 0.7}, "C7": {"Vzz_1e21_V_per_m2": 2.66, "asymmetry": 0.16}, "C8": {"Vzz_1e21_V_per_m2": 2.63, "asymmetry": 0.23}, "C9": {"Vzz_1e21_V_per_m2": -0.43, "asymmetry": 0.79}, "C10": {"Vzz_1e21_V_per_m2": 0.35, "asymmetry": 0.39}, "C11": {"Vzz_1e21_V_per_m2": 2.62, "asymmetry": 0.2}, "C12": {"Vzz_1e21_V_per_m2": 2.54, "asymmetry": 0.28}, "C13": {"Vzz_1e21_V_per_m2": -0.53, "asymmetry": 0.9}, "C14": {"Vzz_1e21_V_per_m2": -0.46, "asymmetry": 0.48}, "C15": {"Vzz_1e21_V_per_m2": 2.76, "asymmetry": 0.4}, "C16": {"Vzz_1e21_V_per_m2": 0.49, "asymmetry": 0.48}, "C17": {"Vzz_1e21_V_per_m2": -0.28, "asymmetry": 0.49}, "H1": {"Vzz_1e21_V_per_m2": 2.9, "asymmetry": 0.07, "Vzz_axis": "towards a neighbouring C", "isotope": "2H", "quadrupole_coupling_size_MHz": 0.2, "highest_NQR_line_MHz": 0.154}, "H2": {"Vzz_1e21_V_per_m2": 2.82, "asymmetry": 0.02, "Vzz_axis": "towards a neighbouring C", "isotope": "2H", "quadrupole_coupling_size_MHz": 0.195, "highest_NQR_line_MHz": 0.147}, "H3": {"Vzz_1e21_V_per_m2": 2.71, "asymmetry": 0.02, "Vzz_axis": "towards a neighbouring C", "isotope": "2H", "quadrupole_coupling_size_MHz": 0.187, "highest_NQR_line_MHz": 0.142}, "H4": {"Vzz_1e21_V_per_m2": 2.82, "asymmetry": 0.03, "Vzz_axis": "towards a neighbouring C", "isotope": "2H", "quadrupole_coupling_size_MHz": 0.195, "highest_NQR_line_MHz": 0.147}, "H5": {"Vzz_1e21_V_per_m2": 2.73, "asymmetry": 0.03, "Vzz_axis": "towards a neighbouring C", "isotope": "2H", "quadrupole_coupling_size_MHz": 0.189, "highest_NQR_line_MHz": 0.143}, "H6": {"Vzz_1e21_V_per_m2": 2.69, "asymmetry": 0.02, "Vzz_axis": "towards a neighbouring C", "isotope": "2H", "quadrupole_coupling_size_MHz": 0.186, "highest_NQR_line_MHz": 0.141}, "H7": {"Vzz_1e21_V_per_m2": 2.71, "asymmetry": 0.02, "Vzz_axis": "towards a neighbouring C", "isotope": "2H", "quadrupole_coupling_size_MHz": 0.187, "highest_NQR_line_MHz": 0.141}, "H8": {"Vzz_1e21_V_per_m2": 2.78, "asymmetry": 0.02, "Vzz_axis": "towards a neighbouring C", "isotope": "2H", "quadrupole_coupling_size_MHz": 0.192, "highest_NQR_line_MHz": 0.145}, "H9": {"Vzz_1e21_V_per_m2": 2.79, "asymmetry": 0.02, "Vzz_axis": "towards a neighbouring C", "isotope": "2H", "quadrupole_coupling_size_MHz": 0.193, "highest_NQR_line_MHz": 0.146}, "H10": {"Vzz_1e21_V_per_m2": 2.71, "asymmetry": 0.02, "Vzz_axis": "towards a neighbouring C", "isotope": "2H", "quadrupole_coupling_size_MHz": 0.187, "highest_NQR_line_MHz": 0.141}, "H11": {"Vzz_1e21_V_per_m2": 2.68, "asymmetry": 0.04, "Vzz_axis": "towards a neighbouring C", "isotope": "2H", "quadrupole_coupling_size_MHz": 0.185, "highest_NQR_line_MHz": 0.14}, "H12": {"Vzz_1e21_V_per_m2": 2.89, "asymmetry": 0.03, "Vzz_axis": "towards a neighbouring C", "isotope": "2H", "quadrupole_coupling_size_MHz": 0.199, "highest_NQR_line_MHz": 0.151}, "H13": {"Vzz_1e21_V_per_m2": 2.68, "asymmetry": 0.04, "Vzz_axis": "towards a neighbouring C", "isotope": "2H", "quadrupole_coupling_size_MHz": 0.185, "highest_NQR_line_MHz": 0.141}, "H14": {"Vzz_1e21_V_per_m2": 2.92, "asymmetry": 0.09, "Vzz_axis": "towards a neighbouring C", "isotope": "2H", "quadrupole_coupling_size_MHz": 0.202, "highest_NQR_line_MHz": 0.156}, "H15": {"Vzz_1e21_V_per_m2": 2.75, "asymmetry": 0.02, "Vzz_axis": "towards a neighbouring C", "isotope": "2H", "quadrupole_coupling_size_MHz": 0.19, "highest_NQR_line_MHz": 0.143}, "H16": {"Vzz_1e21_V_per_m2": 2.74, "asymmetry": 0.02, "Vzz_axis": "towards a neighbouring C", "isotope": "2H", "quadrupole_coupling_size_MHz": 0.189, "highest_NQR_line_MHz": 0.143}, "H17": {"Vzz_1e21_V_per_m2": 2.81, "asymmetry": 0.02, "Vzz_axis": "towards a neighbouring C", "isotope": "2H", "quadrupole_coupling_size_MHz": 0.194, "highest_NQR_line_MHz": 0.147}, "H18": {"Vzz_1e21_V_per_m2": 2.89, "asymmetry": 0.07, "Vzz_axis": "towards a neighbouring C", "isotope": "2H", "quadrupole_coupling_size_MHz": 0.2, "highest_NQR_line_MHz": 0.153}, "H19": {"Vzz_1e21_V_per_m2": 2.89, "asymmetry": 0.08, "Vzz_axis": "towards a neighbouring C", "isotope": "2H", "quadrupole_coupling_size_MHz": 0.2, "highest_NQR_line_MHz": 0.154}, "H20": {"Vzz_1e21_V_per_m2": 2.71, "asymmetry": 0.02, "Vzz_axis": "towards a neighbouring C", "isotope": "2H", "quadrupole_coupling_size_MHz": 0.187, "highest_NQR_line_MHz": 0.141}, "H21": {"Vzz_1e21_V_per_m2": 2.68, "asymmetry": 0.04, "Vzz_axis": "towards a neighbouring C", "isotope": "2H", "quadrupole_coupling_size_MHz": 0.185, "highest_NQR_line_MHz": 0.141}, "H22": {"Vzz_1e21_V_per_m2": 2.67, "asymmetry": 0.05, "Vzz_axis": "towards a neighbouring C", "isotope": "2H", "quadrupole_coupling_size_MHz": 0.184, "highest_NQR_line_MHz": 0.141}}}, "ground_state": {"method": "r²SCAN+rVV10", "program": "dft", "energy_above_hull_meV_per_atom": 78, "magnetic_order": "none"}, "notes_on_the_results": {"notes": ["Where the asymmetry is near 1, Vzz's sign and axis say little.", "The remaining notes are on the crystal's structure and ground state.", "Its volume ends 7% smaller than in the measured structure from which it began. The calculation leaves out thermal and zero-point expansion.", "In our tests on crystals of molecules, so narrow a gap in r²SCAN+rVV10 was typically 25 to 40% narrower than HSE06's, which may itself be too narrow."]}, "run_times": {"this_property": ["r²SCAN+rVV10 single point with electric field gradients (78 atoms, 80 k-points): 23 s on 16 vCPUs (Intel Xeon)."]}}